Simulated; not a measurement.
{"formula": "BaPbMnSe3", "space_group": "Cmcm", "property": "band gap", "method": {"name": "HSE06, without phonons or spin–orbit coupling, but for the values that name the coupling", "program": "dft", "known_error": "In our tests on 44 magnetic insulators of 3d metals, HSE06 missed the measured gap, mostly an edge of absorption, by 0.7 eV on average, and was usually too wide."}, "notes": ["Whether the gap is direct is judged in the zone of the magnetic cell, which is twice as large as the crystal's primitive cell and folds its bands.", "That is with the moments along c, and is only an estimate, since a magnet's band edges may be other states in the two methods.", "The remaining notes are on the crystal's structure and ground state.", "r²SCAN+rVV10 can choose the wrong magnetic order, or give one to a crystal that really has none."], "caution": "The crystal's structure or ground state is in some doubt; see the notes after the results.", "values": {"band_gap_eV": 2.1, "gap_type": "indirect", "least_direct_gap_eV": 2.2, "band_gap_with_spin_orbit_eV": 1.88}, "structure": {"cell": {"a": 4.316, "b": 14.176, "c": 11.43}, "sites": [["Ba", "4c", 0, 0.2528, 0.25], ["Pb", "4a", 0, 0, 0], ["Mn", "4c", 0, 0.5337, 0.25], ["Se", "4c", 0, 0.9307, 0.25], ["Se", "8f", 0, 0.358, 0.5761]], "relaxed_in": "r²SCAN+rVV10", "starting_structure": "a calculated one from the Open Quantum Materials Database"}, "ground_state": {"method": "r²SCAN+rVV10", "program": "dft", "energy_above_hull_meV_per_atom": 54, "band_gap_eV": 1.69, "band_gap_with_spin_orbit_eV": 1.46, "magnetic_order": "antiferromagnetic"}, "notes_on_the_results": {"notes": ["The gap with spin–orbit coupling is HSE06's, less the 0.22 eV that the coupling takes from the gap in r²SCAN+rVV10 on this structure.", "The remaining notes are on the crystal's structure and ground state.", "The ground state's band edges weren't searched for again with spin–orbit coupling, so its gap with that may be too wide."]}, "run_times": {"this_property": ["HSE06 single point with band energies (24 atoms, 12 k-points, bands at 9 k-points, spin-polarised): 92 s on 32 vCPUs (Intel Xeon).", "PBEsol+U single point (24 atoms, 4 k-points, spin-polarised): 22 s on 4 vCPUs (Intel Xeon).", "HSE06 single point (24 atoms, 12 k-points, spin-polarised): 40 s on 32 vCPUs (Intel Xeon).", "Together these used 72 vCPU-minutes."]}}